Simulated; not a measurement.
{"material": "Immm Ti₃B₄(001) on P6₃/mmc Tl(10-11)", "family": "joints between two conductors", "design": {"substrate": "Tl", "film": "Ti3B4", "fit": 1}, "method": "One abrupt interface between two stoichiometric slabs in vacuum, at 0 K, with the film strained to the substrate. Indices are on the axes of each space group's standard setting. Each crystal was relaxed beforehand in r²SCAN+rVV10 in VASP. The learned potential PET-MAD ranked its faces and endings, and with D3 chose the arrangement, and but for magnetic metals and some other magnets set the film's thinning and inner displacements and each slab's far face, which DFT holds as they are. r²SCAN+rVV10 in our DFT code (PAW, 480 eV, dipole correction) relaxed up to 6 Å on each side of the interface, and the same atoms of each slab alone, for up to three pairs of endings. The values are those of the pair with the highest work of separation less the cost of its two cuts, which is the potential's less what the bare slabs gain in DFT.", "check_against_measurements": {"summary": "The works were compared with published values for 30 pairs. The 6 pairs of solid elements, whose values rest on estimated surface energies, were 0.27 J/m² off (root mean square), but the 24 of a metal on a carbide, nitride or boride, mostly measured as liquid drops and then raised by 28% (the median by which the solid metals' calculated surface energies exceed their liquids' measured surface tensions), were 1.3 J/m² too high on average, and their differences hardly beat predicting none (1.15 against 1.26 J/m²). The work functions of 41 faces, nearly all of elements, were 0.31 eV off, and 0.11 eV too low on average. Works between other compounds, and the distance, are unchecked. About a fifth of the library was added after this comparison: most of its magnets, ordered alloys and semimetals, every crystal of over 24 atoms, and those with Pr, Nd or a noble gas.", "properties": {"work of separation": {"bar": "missed, with an error in a change of 1.18 J/m², against a bar of 0.45 and 1.44 for predicting no change", "least_change_taken_as_resolved": "1.45 J/m²"}, "contact potential": {"bar": "missed, with an error in a change of 0.41 eV, against a bar of 0.30 and 0.82 for predicting no change", "least_change_taken_as_resolved": "0.45 eV"}}}, "warnings": ["Nothing tests how far the two crystals would react in time, or whether this interface could be grown. Other faces, endings or oxygen contents can give very different values."], "caution": "Some of these results are doubtful; see the notes after them.", "substrate": {"formula": "Tl", "space_group": "P6_3/mmc", "lattice_lengths_A": [3.499, 3.499, 5.533], "face": "(10-11)", "cells_in_the_ending": 1, "outer_planes_before_relaxing": "Tl, Tl at 0.4 Å, Tl at 2.7 Å", "bare_work_function_eV": 3.59}, "film": {"formula": "Ti3B4", "space_group": "Immm", "lattice_lengths_A": [3.033, 3.254, 13.715], "face": "(001)", "cells_in_the_ending": 1, "outer_planes_before_relaxing": "Ti, B at 0.7 Å, B at 1.7 Å, Ti at 2.5 Å", "on_the_relaxed_bare_face": "each element's outermost atom lies at a depth of 0.0 Å for Ti and 0.7 Å for B", "note": "The lattice lengths are the unstrained crystal's, and the bare levels the strained film's.", "bare_work_function_eV": 3.87}, "fit": "9 cells of Ti₃B₄(001) on 4 of Tl(10-11), with [210] along [1-210], in 88.3 Å² and 166 atoms; the film is strained by +1.7% and −2.2% in the plane and +0.5% along its normal", "values": {"work_of_separation_J_per_m2": 1.84, "shortest_distance_across_A": 2.86, "contact_potential_eV": 0.29}, "standard_errors": {}, "definitions": {"work_of_separation_J_per_m2": "The energy to part the interface into two relaxed slabs, with the film still strained.", "shortest_distance_across_A": "The shortest distance between an atom of the substrate and one of the film.", "contact_potential_eV": "The film's work function less the substrate's, on the bare faces that join."}, "search": ["the learned potential PET-MAD, with D3's dispersion, relaxed 32 placings, and has a work of separation of 2.22 J/m² for this one", "Tl ends, before relaxing and in one cell of its face, in Tl, Tl at 0.4 Å, Tl at 2.7 Å", "Ti₃B₄ ends, before relaxing and in one cell of its face, in Ti, B at 0.7 Å, B at 1.7 Å, Ti at 2.5 Å"], "other_endings": [], "bonding": "shortest distance across 2.86 Å (B–Tl, the film's atom first); contacts within 1.17 times their covalent radii and 0.7 Å of both atoms' shortest: Ti–Tl 36.2 per nm² at 2.91–3.47 Å", "structure": {"cell_A": [[6.998, 0.0, 0.0], [-3.499, 12.616, 0.0], [0.0, 0.0, 38.4]], "symbols": "Tl Tl Tl Tl Tl Tl Tl Tl Tl Tl Tl Tl Tl Tl Tl Tl Tl Tl Tl Tl Tl Tl Tl Tl Tl Tl Tl Tl Tl Tl Tl Tl Tl Tl Tl Tl Tl Tl Tl Tl Ti B B Ti B B Ti Ti B B Ti B B Ti Ti B B Ti B B Ti Ti B B Ti B B Ti Ti B B Ti B B Ti Ti B B Ti B B Ti Ti B B Ti B B Ti Ti B B Ti B B Ti Ti B B Ti B B Ti Ti B B Ti B B Ti Ti B B Ti B B Ti Ti B B Ti B B Ti Ti B B Ti B B Ti Ti B B Ti B B Ti Ti B B Ti B B Ti Ti B B Ti B B Ti Ti B B Ti B B Ti Ti B B Ti B B Ti", "substrate_atoms": 40, "positions_from_the_learned_potential_A": [[0.02, 1.35, 6.69], [0.01, 4.66, 7.06], [1.76, 2.72, 9.37], [1.75, 6.11, 9.76], [0.0, 4.13, 11.97], [1.75, 1.21, 12.41], [2.06, 5.48, 14.84], [0.32, 2.48, 15.38], [-2.15, 12.56, 17.51], [2.35, 3.58, 17.71], [-1.73, 7.66, 6.69], [-1.74, 10.97, 7.06], [0.01, 9.03, 9.37], [-0.0, 12.41, 9.76], [-1.75, 10.43, 11.97], [-0.0, 7.52, 12.41], [-0.3, 11.87, 14.91], [-2.24, 9.0, 14.98], [0.81, 6.57, 17.59], [-0.68, 9.55, 17.65], [3.52, 1.35, 6.69], [3.51, 4.66, 7.06], [5.26, 2.72, 9.37], [5.25, 6.11, 9.76], [3.5, 4.13, 11.97], [5.25, 1.21, 12.41], [-1.45, 5.67, 14.68], [3.86, 2.62, 15.01], [4.55, 0.86, 17.56], [5.46, 4.45, 17.52], [1.77, 7.66, 6.69], [1.76, 10.97, 7.06], [3.51, 9.03, 9.37], [3.5, 12.41, 9.76], [1.75, 10.43, 11.97], [3.5, 7.52, 12.41], [3.13, 11.87, 14.77], [1.31, 8.78, 15.12], [3.86, 7.4, 17.5], [2.38, 10.47, 17.65], [2.57, 3.62, 31.71], [0.44, 4.32, 31.03], [0.63, 0.82, 30.1], [1.21, 2.92, 29.23], [0.63, 0.82, 28.33], [1.99, 1.52, 27.42], [-0.15, 2.22, 26.68], [0.44, 4.32, 24.92], [2.57, 3.62, 24.18], [1.21, 2.92, 23.27], [3.35, 2.22, 22.38], [1.21, 2.92, 21.49], [-0.14, 2.22, 20.62], [1.98, 1.52, 19.84], [1.02, 6.42, 31.71], [-1.12, 7.12, 31.03], [-0.92, 3.62, 30.1], [-0.34, 5.72, 29.23], [-0.92, 3.62, 28.33], [0.44, 4.32, 27.42], [5.3, 5.02, 26.68], [-1.12, 7.12, 24.92], [1.02, 6.42, 24.17], [-0.34, 5.72, 23.26], [1.79, 5.02, 22.37], [-0.34, 5.72, 21.48], [5.29, 5.03, 20.63], [0.42, 4.3, 19.82], [-0.54, 9.23, 31.71], [-2.67, 9.93, 31.03], [4.52, 6.42, 30.1], [-1.9, 8.53, 29.23], [4.52, 6.42, 28.33], [-1.12, 7.12, 27.42], [3.74, 7.83, 26.68], [-2.67, 9.93, 24.92], [-0.53, 9.23, 24.17], [-1.9, 8.53, 23.26], [0.24, 7.82, 22.37], [-1.9, 8.52, 21.48], [3.74, 7.83, 20.62], [-1.13, 7.12, 19.81], [-2.09, 12.03, 31.71], [6.27, 0.12, 31.03], [2.96, 9.23, 30.1], [3.55, 11.33, 29.23], [2.96, 9.23, 28.33], [-2.67, 9.93, 27.42], [2.19, 10.63, 26.68], [6.27, 0.12, 24.92], [-2.09, 12.03, 24.18], [3.55, 11.33, 23.27], [-1.31, 10.62, 22.37], [3.55, 11.33, 21.48], [2.18, 10.64, 20.63], [-2.67, 9.93, 19.82], [-0.15, 2.22, 31.71], [4.71, 2.92, 31.03], [1.41, 12.03, 30.1], [5.49, 1.52, 29.23], [1.41, 12.03, 28.33], [6.27, 0.12, 27.42], [4.13, 0.82, 26.68], [4.71, 2.92, 24.92], [-0.15, 2.22, 24.18], [5.49, 1.52, 23.27], [0.63, 0.81, 22.38], [5.49, 1.51, 21.49], [4.13, 0.82, 20.64], [6.29, 0.13, 19.82], [5.3, 5.02, 31.71], [3.16, 5.72, 31.03], [3.35, 2.22, 30.1], [3.94, 4.32, 29.23], [3.35, 2.22, 28.33], [4.71, 2.92, 27.42], [2.57, 3.62, 26.68], [3.16, 5.72, 24.92], [5.3, 5.02, 24.18], [3.94, 4.32, 23.27], [-0.93, 3.62, 22.38], [3.94, 4.32, 21.48], [2.58, 3.62, 20.65], [4.73, 2.91, 19.83], [3.74, 7.83, 31.71], [1.6, 8.53, 31.03], [1.8, 5.02, 30.1], [2.38, 7.12, 29.23], [1.8, 5.02, 28.33], [3.16, 5.72, 27.42], [1.02, 6.42, 26.68], [1.6, 8.53, 24.92], [3.74, 7.83, 24.17], [2.38, 7.13, 23.26], [4.51, 6.42, 22.37], [2.38, 7.12, 21.47], [1.02, 6.41, 20.62], [3.16, 5.72, 19.81], [2.19, 10.63, 31.71], [0.05, 11.33, 31.03], [0.24, 7.82, 30.1], [0.82, 9.93, 29.23], [0.24, 7.83, 28.33], [1.6, 8.53, 27.42], [-0.54, 9.23, 26.68], [0.05, 11.33, 24.92], [2.19, 10.63, 24.17], [0.83, 9.93, 23.26], [2.96, 9.23, 22.37], [0.83, 9.93, 21.47], [-0.53, 9.22, 20.62], [1.6, 8.53, 19.8], [4.13, 0.82, 31.71], [1.99, 1.52, 31.03], [-1.31, 10.63, 30.1], [2.77, 0.11, 29.23], [-1.31, 10.63, 28.33], [0.05, 11.33, 27.42], [-2.09, 12.03, 26.68], [1.99, 1.52, 24.92], [4.13, 0.81, 24.18], [2.77, 0.11, 23.27], [1.41, 12.03, 22.37], [2.77, 0.11, 21.49], [-2.08, 12.03, 20.63], [0.05, 11.35, 19.82]], "relaxed_positions_A": [[0.02, 1.35, 6.69], [0.01, 4.66, 7.06], [1.76, 2.72, 9.37], [1.75, 6.11, 9.76], [0.0, 4.13, 11.97], [1.75, 1.21, 12.41], [1.78, 5.44, 14.61], [0.05, 2.53, 15.71], [-2.04, 12.35, 17.51], [2.39, 3.55, 17.7], [-1.73, 7.66, 6.69], [-1.74, 10.97, 7.06], [0.01, 9.03, 9.37], [-0.0, 12.41, 9.76], [-1.75, 10.43, 11.97], [0.0, 7.52, 12.41], [-0.16, 11.84, 14.8], [-2.04, 9.06, 14.94], [0.93, 6.44, 17.6], [-0.56, 9.37, 17.72], [3.52, 1.35, 6.69], [3.51, 4.66, 7.06], [5.26, 2.72, 9.37], [5.25, 6.11, 9.76], [3.5, 4.13, 11.97], [5.25, 1.21, 12.41], [-1.68, 5.64, 14.59], [3.67, 2.66, 14.92], [4.53, 0.92, 17.51], [5.29, 4.78, 17.61], [1.77, 7.66, 6.69], [1.76, 10.97, 7.06], [3.51, 9.03, 9.37], [3.5, 12.41, 9.76], [1.75, 10.43, 11.97], [3.5, 7.52, 12.41], [3.27, 11.9, 14.67], [1.53, 8.79, 15.12], [3.79, 7.64, 17.6], [2.3, 10.63, 17.69], [2.58, 3.62, 31.66], [0.44, 4.32, 30.98], [0.64, 0.81, 30.05], [1.22, 2.92, 29.18], [0.64, 0.81, 28.28], [2.0, 1.51, 27.37], [-0.14, 2.22, 26.63], [0.44, 4.32, 24.86], [2.58, 3.62, 24.13], [1.22, 2.92, 23.21], [3.36, 2.22, 22.31], [1.21, 2.92, 21.43], [-0.14, 2.21, 20.56], [1.98, 1.51, 19.79], [1.02, 6.42, 31.66], [-1.11, 7.12, 30.98], [-0.92, 3.62, 30.05], [-0.34, 5.72, 29.18], [-0.92, 3.62, 28.28], [0.44, 4.32, 27.37], [5.3, 5.02, 26.63], [-1.11, 7.12, 24.86], [1.02, 6.42, 24.12], [-0.34, 5.72, 23.21], [1.8, 5.02, 22.31], [-0.34, 5.72, 21.42], [5.29, 5.02, 20.58], [0.42, 4.3, 19.77], [-0.53, 9.23, 31.66], [-2.67, 9.93, 30.98], [4.52, 6.42, 30.05], [-1.89, 8.52, 29.18], [4.52, 6.42, 28.28], [-1.11, 7.12, 27.37], [3.75, 7.82, 26.63], [-2.67, 9.92, 24.86], [-0.53, 9.22, 24.12], [-1.89, 8.52, 23.21], [0.25, 7.82, 22.3], [-1.89, 8.52, 21.43], [3.75, 7.82, 20.57], [-1.12, 7.12, 19.77], [-2.09, 12.03, 31.66], [6.27, 0.11, 30.98], [2.97, 9.22, 30.05], [3.55, 11.33, 29.18], [2.97, 9.22, 28.28], [-2.67, 9.93, 27.37], [2.19, 10.63, 26.63], [6.27, 0.11, 24.86], [-2.08, 12.03, 24.13], [3.55, 11.33, 23.21], [-1.31, 10.63, 22.31], [3.56, 11.33, 21.43], [2.19, 10.63, 20.57], [-2.66, 9.93, 19.78], [-0.14, 2.22, 31.66], [4.72, 2.92, 30.98], [1.41, 12.03, 30.05], [5.5, 1.51, 29.18], [1.41, 12.03, 28.28], [6.27, 0.11, 27.37], [4.13, 0.81, 26.63], [4.72, 2.92, 24.86], [-0.14, 2.22, 24.13], [5.5, 1.51, 23.21], [0.63, 0.82, 22.32], [5.5, 1.51, 21.43], [4.13, 0.82, 20.58], [6.3, 0.13, 19.77], [5.3, 5.02, 31.66], [3.16, 5.72, 30.98], [3.36, 2.21, 30.05], [3.94, 4.32, 29.18], [3.36, 2.22, 28.28], [4.72, 2.92, 27.37], [2.58, 3.62, 26.63], [3.16, 5.72, 24.86], [5.3, 5.02, 24.13], [3.94, 4.32, 23.21], [-0.92, 3.62, 22.31], [3.94, 4.31, 21.43], [2.58, 3.61, 20.58], [4.73, 2.9, 19.77], [3.75, 7.82, 31.66], [1.61, 8.52, 30.98], [1.8, 5.02, 30.05], [2.38, 7.12, 29.18], [1.8, 5.02, 28.28], [3.16, 5.72, 27.37], [1.02, 6.42, 26.63], [1.61, 8.52, 24.86], [3.75, 7.82, 24.12], [2.39, 7.12, 23.21], [4.52, 6.42, 22.31], [2.38, 7.12, 21.42], [1.02, 6.41, 20.57], [3.16, 5.71, 19.78], [2.19, 10.63, 31.66], [0.05, 11.33, 30.98], [0.25, 7.82, 30.05], [0.83, 9.92, 29.18], [0.25, 7.82, 28.28], [1.61, 8.52, 27.37], [-0.53, 9.22, 26.63], [0.05, 11.33, 24.86], [2.19, 10.62, 24.12], [0.83, 9.93, 23.21], [2.97, 9.22, 22.3], [0.83, 9.93, 21.42], [-0.53, 9.23, 20.58], [1.61, 8.52, 19.76], [4.13, 0.81, 31.66], [2.0, 1.51, 30.98], [-1.31, 10.63, 30.05], [2.77, 0.11, 29.18], [-1.31, 10.63, 28.28], [0.05, 11.33, 27.37], [-2.09, 12.03, 26.63], [2.0, 1.51, 24.86], [4.14, 0.81, 24.13], [2.77, 0.11, 23.21], [1.42, 12.03, 22.31], [2.77, 0.12, 21.44], [-2.08, 12.03, 20.58], [0.06, 11.35, 19.78]], "largest_force_eV_per_A": 0.063}, "notes_on_the_results": {"warnings": ["The joined cell has rearranged, moving an atom of Tl in Tl by 1.2 Å, and another search could end elsewhere."]}, "run_times": ["structure search with the learned potential PET-MAD and D3 (166 atoms): 260 s on 16 vCPUs (AMD EPYC).", "r²SCAN+rVV10 relaxation of a slab in our DFT code, 3 runs (40 to 166 atoms): 90 to 1,065 s each on 16 vCPUs (AMD EPYC, Intel Xeon).", "r²SCAN+rVV10 single point of a slab in our DFT code (166 atoms): 281 s on 60 vCPUs (AMD EPYC).", "r²SCAN+rVV10 single point of a slab in our DFT code, 2 runs (40 to 126 atoms): 157 to 173 s each on 16 vCPUs (Intel Xeon)."]}